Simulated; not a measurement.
{"formula": "Mg2AuGe", "space_group": "Pmmn", "property": "optical response and colour of a metal", "method": {"name": "r²SCAN", "program": "dft", "known_error": "In our tests on 21 metals, its reflectance near 633 nm missed the measured one by 4 percentage points in the median, but by 19 to 28 in copper, TiN and AuAl₂, and in an earlier test by 38 in VN."}, "notes": ["The spectrum is that of independent particles, without local fields or spin–orbit coupling. The free electrons' damping isn't calculated, but taken as 0.1 eV. The transitions between bands are smeared by 0.1 eV, and their lifetimes, which would smooth peaks and dips, are left out.", "A reflectance is a flat surface's at normal incidence, and the colour is that of its mirror reflection in daylight. They and ε are means over polarisations. The film is free-standing and has that mean ε, and the sunlight is AM1.5G. The sphere is far smaller than the wavelength, and a value for a range is a mean over photon energy.", "r²SCAN puts the filled d bands of Au too high, so any transitions from them begin too low, in a true metal by some tenths of an eV.", "The lowest plasmon is taken as the first energy at which ε₁ rises through zero with an ε₂ under 2, or under 5 if that zero is sharp. The strongest peak of energy loss can lie far higher. Over 8 eV ε₁ often grazes zero, so the plasmon can be many eV wide, and another zero could have counted. Its energy hasn't been tested against measurement."], "values": {"unscreened_plasma_energy_of_free_electrons_eV": 6.77, "least_unscreened_plasma_energy_over_polarisations_eV": 5.46, "polarisation_of_plasmon_and_onset": "along b", "lowest_plasmon_eV": 13.29, "interband_onset_eV": null, "reflectance_percent": {"450 nm": 75, "550 nm": 80, "633 nm": 81, "650 nm": 81}, "permittivity_at_633_nm": {"ε1": -25, "ε2": 18}, "interband_ε2": {"0.5 eV": 95, "0.75 eV": 89, "1 eV": 66, "1.25 eV": 42, "1.5 eV": 29, "2 eV": 17, "3 eV": 6.5, "5 eV": 5.0}, "plasmonic_quality_−ε1/ε2_at_633_nm": 1.4, "colour_CIELAB": {"L*": 92, "a*": -1, "b*": 4, "C*": 4}, "sunlight_absorbed_by_an_opaque_piece_percent": 20, "daylight_through_a_10_nm_film_percent": 22, "width_of_hyperbolic_range_eV": 0.0, "absorption_of_a_small_sphere_in_water_um2_per_um3": {"400 to 700 nm": 14, "700 to 1350 nm": 2.0}, "mean_interband_ε2_from_800_to_2500_nm": 64}, "structure": {"origin_choice": 2, "cell": {"a": 4.691, "b": 6.426, "c": 4.776}, "sites": [["Mg", "4e", 0.25, 0.5006, 0.2128], ["Au", "2a", 0.25, 0.25, 0.7035], ["Ge", "2b", 0.25, 0.75, 0.7064]], "relaxed_in": "r²SCAN", "starting_structure": "a calculated one from the Alexandria database"}, "ground_state": {"method": "r²SCAN", "program": "dft", "energy_above_hull_meV_per_atom": 117, "magnetic_order": "none"}, "notes_on_the_results": {"notes": ["The free electrons' plasma energy is 6.77 eV (6.6 along a, 8.0 along b and 5.5 along c). The plasmon is given for light polarised along b, where the crystal conducts best. With the transitions between bands, the lowest plasmon lies at 13.29 eV, where that polarisation's ε₁ rises through zero and ε₂, with the free electrons' part, is 0.68.", "For light polarised along b, the ε₂ of the transitions between bands is already over 1 at 0.3 eV, the lowest energy that is looked at, so no onset is given. A clear window, in which it stays under 1 just above the plasmon, is looked for only where the plasmon lies under 5 eV.", "At 633 nm, depending on the polarisation, it reflects 81% along a, 86% along b and 77% along c, a contrast of 9 points.", "The absorption of a small sphere of it in water has no strong, clear peak between 0.5 and 5 eV, but rises to 104 μm² per μm³ by 5 eV. The sphere's plasmon needs ε₁ near −3.5 and a small ε₂."]}, "run_times": {"this_property": ["r²SCAN single point with independent-particle optics (8 atoms, 420 k-points, 210-point k-mesh for the optics, 97 bands, k·p interpolation between the k-points): 3.0 min on 4 vCPUs (Intel Xeon)."]}}